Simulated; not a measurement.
{"material": "amorphous SiO₂/largely crystalline HfO₂ with an oxide layer of 50% Be and 50% Ce", "family": "dipole layers between amorphous silica and largely crystalline hafnia", "design": {"dopant": "Be", "codopant": "Ce", "share": 50}, "added_cations_1e14_per_cm2": {"Be": 3.63, "Ce": 3.63}, "method": "Learned potentials made this structure. NEP89 quenched the two films, and PET-MAD relaxed them, and then, with every mass set to 25 u, melted the middle of the stack at 5000 K, held it at 3200 K for 4.5 ps, cooled it to 1400 K in 9 ps and then to 100 K, and relaxed it. r²SCAN at 500 eV (PAW, Γ point, dipole correction) then relaxed it for up to 12 steps, towards 0.12 eV/Å. Atoms tagged 0 stayed where the potentials put them, and those tagged 2 moved as one body. The undoped stacks' and crystalline oxides' values were calculated beforehand in the DFT code, with the same PAW files. A threshold shift is the vacuum step of a blank, which is the same stack with a layer of HfO₂, less this stack's.", "check_against_measurements": "This method missed its check: for six elements, differences between mean shifts were 0.32 V off, where 0.25 was allowed and predicting no change gives 0.44. That supports a large change's direction, and not its size. The other quantities are unchecked. No measured shift was compared for Be. No measured shift was compared for Ce.", "limits": "There is no silicon channel, gate metal or fixed charge, and the layer was put at the interface by hand. The potentials have no explicit long-range electrostatics. PET-MAD's energies favour large dipoles more than r²SCAN's do, so it probably exaggerates differences between layers. The slab's free faces can set its gap. The melt's height is fixed by an assumed volume for each oxide, which the added thickness mostly repeats.", "note": "This is one small glass. Its step scatters from glass to glass by 0.6 to 1.2 V, depending on the layer, so only the mean of many is a prediction. A state's shares are as the DFT code divides it among the atoms, and another division would give other shares.", "zero_of_the_shifts": "The blank only adds HfO₂ to HfO₂, which should shift nothing, yet its vacuum step lies 0.26 ± 0.05 V from that of the stack with no layer, for an unknown cause. So the zero of these shifts is unsure by about that much, and those from the blank were mostly more negative than the measured ones.", "threshold_shift_of_all_cells_V": {"mean": -0.338, "standard_error": 0.061, "cells": 125, "mean_from_the_stack_with_no_layer": -0.088}, "r2SCAN": {"vacuum_step_hafnia_less_silica_eV": -0.311, "slab_gap_eV": 1.03, "highest_filled_state_shares": {"O": 0.95, "Si": 0.0, "Hf": 0.04, "Be": 0.0, "Ce": 0.0}, "lowest_empty_state_shares": {"O": 0.03, "Si": 0.0, "Hf": 0.0, "Be": 0.0, "Ce": 0.97}, "threshold_shift_V": -1.55, "largest_force_left_eV_per_angstrom": 0.1, "dopants": {"Be": {"effective_coordination_number": 3.42, "oxygen_bond_angstrom": 1.586, "share_of_its_oxygens_on_Si": 0.15, "share_of_its_oxygens_on_Hf": 0.92}, "Ce": {"effective_coordination_number": 4.65, "oxygen_bond_angstrom": 2.202, "share_of_its_oxygens_on_Si": 0.31, "share_of_its_oxygens_on_Hf": 0.69}}, "Si_O_Si_bridges": 44, "oxygens_on_one_Si": 8, "O_O_bonds": 0}, "structure_from_the_learned_potentials": {"cell_angstrom": [10.5, 10.5, 28.0], "elements": "O O O O Si O Si O O O O O Si O O Si Si Si O Si Si O O O Si O Si O O Si O O O Si O O O O O Si Si O O Si O O O O O Si Si O O O O O O Si Si O Si O O O Si Si O O Si O O Si O Hf Hf O O O O O O O O O O O O Hf O O Hf Hf O O O Hf Hf O O Hf O Hf Hf O Hf Hf Hf Hf O O Hf O Hf O O O O O O O O O O Hf O O O O Hf Hf Hf Hf O O O O Hf O Hf O O Hf O O Be O Ce O Ce Ce Ce O O O O Be O O Be Be O O O O", "tags": "01001111001000010100011011110001001000001110110010001011111100011010110121211222221112211222122211121112112111222212111121112122211212222221211111111111111111111111", "positions_angstrom": [[7.958, 3.794, 7.392], [6.256, 8.815, 9.828], [5.118, 6.359, 5.091], [9.864, 5.05, 5.841], [2.934, 9.612, 9.337], [0.813, 2.774, 9.518], [3.224, 4.397, 10.839], [7.545, 10.071, 11.918], [9.252, 0.925, 7.543], [0.346, 1.408, 5.41], [4.61, 3.691, 11.398], [6.62, 9.999, 7.405], [1.799, 3.466, 8.354], [5.679, 4.941, 7.18], [5.818, 0.955, 5.232], [10.272, 7.467, 11.945], [1.825, 1.175, 6.087], [6.324, 9.049, 11.458], [1.164, 7.209, 6.298], [4.845, 2.131, 5.783], [5.746, 4.946, 5.548], [6.387, 3.626, 9.45], [6.655, 2.138, 11.607], [1.703, 10.051, 6.093], [1.057, 1.312, 10.239], [5.063, 9.83, 12.087], [7.679, 6.332, 11.398], [8.024, 6.614, 9.821], [5.318, 7.782, 7.421], [0.31, 5.913, 6.872], [3.46, 8.271, 5.746], [2.122, 4.107, 11.978], [8.858, 8.914, 8.572], [5.643, 9.071, 8.354], [2.946, 8.594, 10.61], [2.117, 8.838, 8.172], [7.311, 4.863, 5.083], [4.976, 3.59, 5.031], [1.847, 2.175, 7.375], [2.095, 8.552, 6.573], [9.244, 7.451, 9.138], [9.892, 8.619, 13.032], [7.995, 0.847, 9.761], [9.296, 1.217, 5.913], [6.992, 4.885, 11.627], [3.074, 3.872, 9.283], [4.357, 10.012, 8.672], [9.771, 6.56, 7.898], [9.146, 6.293, 12.151], [6.4, 3.652, 7.864], [5.002, 7.804, 5.821], [8.697, 2.614, 5.337], [10.305, 7.76, 10.351], [8.28, 0.032, 5.364], [10.428, 0.216, 9.804], [9.141, 1.544, 12.299], [3.336, 6.017, 10.684], [9.108, 0.039, 8.877], [7.935, 1.067, 11.37], [1.352, 7.108, 12.273], [6.719, 10.214, 5.768], [3.318, 1.574, 5.51], [5.481, 2.404, 7.293], [1.3, 1.501, 11.823], [9.493, 8.161, 14.614], [8.514, 4.124, 5.895], [2.413, 0.572, 9.735], [6.064, 8.851, 5.143], [6.191, 3.613, 11.031], [6.747, 7.542, 11.952], [1.253, 4.799, 7.605], [2.912, 7.299, 11.571], [6.26, 2.415, 21.145], [9.189, 5.993, 18.629], [7.725, 2.413, 22.538], [7.902, 8.145, 14.738], [6.059, 4.651, 16.515], [1.007, 5.915, 21.148], [1.007, 9.42, 21.145], [1.01, 2.418, 21.155], [8.983, 9.428, 20.947], [3.771, 7.669, 22.904], [3.279, 6.033, 15.465], [7.191, 1.828, 17.604], [2.188, 7.958, 18.799], [6.577, 4.161, 22.967], [3.734, 9.43, 20.949], [7.826, 3.551, 16.345], [4.489, 2.259, 16.998], [3.769, 4.167, 22.915], [5.147, 7.664, 21.438], [7.73, 5.912, 22.537], [2.872, 2.18, 14.422], [1.332, 7.668, 22.957], [8.985, 2.416, 20.956], [5.141, 0.666, 21.437], [3.564, 2.461, 18.786], [4.616, 6.774, 18.2], [5.399, 3.002, 14.195], [10.391, 0.668, 21.44], [4.867, 0.693, 19.148], [5.669, 0.484, 16.985], [0.378, 8.365, 17.551], [6.582, 7.663, 22.963], [2.81, 6.463, 17.515], [3.084, 9.74, 18.949], [7.73, 9.417, 22.534], [2.211, 7.511, 14.391], [7.296, 6.859, 18.747], [9.588, 2.576, 17.099], [2.479, 5.915, 22.534], [6.257, 9.415, 21.148], [2.478, 2.417, 22.542], [9.017, 4.167, 22.911], [1.268, 10.184, 17.53], [1.325, 0.665, 22.966], [10.268, 4.086, 19.18], [3.664, 7.356, 12.975], [2.347, 9.494, 14.341], [10.143, 0.959, 19.238], [9.016, 0.665, 22.912], [10.228, 7.58, 19.366], [7.782, 4.252, 18.609], [5.976, 5.358, 18.396], [6.574, 0.666, 22.963], [8.413, 2.766, 14.66], [3.767, 0.668, 22.911], [1.329, 4.169, 22.969], [10.394, 7.668, 21.435], [8.733, 2.352, 18.9], [2.428, 0.394, 15.685], [10.393, 4.165, 21.443], [1.95, 7.924, 16.333], [8.984, 5.918, 20.951], [9.021, 7.669, 22.904], [3.737, 5.913, 20.951], [2.478, 9.42, 22.532], [3.734, 2.42, 20.956], [5.142, 4.162, 21.442], [3.789, 10.034, 17.134], [6.258, 5.911, 21.152], [0.722, 3.826, 17.301], [4.952, 3.95, 19.352], [2.795, 4.377, 17.725], [7.186, 9.148, 15.645], [4.567, 0.399, 15.109], [9.016, 0.748, 14.484], [0.636, 6.012, 17.402], [0.93, 2.908, 13.378], [4.08, 3.903, 15.501], [4.731, 1.193, 13.248], [8.989, 7.686, 17.255], [9.082, 5.104, 16.5], [7.082, 0.183, 15.282], [0.801, 4.315, 15.306], [7.566, 8.025, 17.758], [0.019, 6.866, 14.756], [2.266, 0.922, 19.488], [1.014, 0.969, 18.447], [10.385, 5.631, 15.73], [6.653, 9.097, 17.12], [10.06, 9.349, 15.574], [1.771, 2.122, 17.49], [0.579, 1.27, 14.807]]}, "structure_after_r2SCAN": {"cell_angstrom": [10.5, 10.5, 28.0], "elements": "O O O O Si O Si O O O O O Si O O Si Si Si O Si Si O O O Si O Si O O Si O O O Si O O O O O Si Si O O Si O O O O O Si Si O O O O O O Si Si O Si O O O Si Si O O Si O O Si O Hf Hf O O O O O O O O O O O O Hf O O Hf Hf O O O Hf Hf O O Hf O Hf Hf O Hf Hf Hf Hf O O Hf O Hf O O O O O O O O O O Hf O O O O Hf Hf Hf Hf O O O O Hf O Hf O O Hf O O Be O Ce O Ce Ce Ce O O O O Be O O Be Be O O O O", "tags": "01001111001000010100011011110001001000001110110010001011111100011010110121211222221112211222122211121112112111222212111121112122211212222221211111111111111111111111", "positions_angstrom": [[7.958, 3.794, 7.392], [6.3, 8.82, 9.797], [5.118, 6.359, 5.091], [9.864, 5.05, 5.841], [2.931, 9.613, 9.322], [0.798, 2.764, 9.505], [3.189, 4.414, 10.816], [7.531, 10.11, 11.907], [9.252, 0.925, 7.543], [0.346, 1.408, 5.41], [4.567, 3.692, 11.358], [6.62, 9.999, 7.405], [1.799, 3.466, 8.354], [5.679, 4.941, 7.18], [5.818, 0.955, 5.232], [10.23, 7.404, 11.872], [1.825, 1.175, 6.087], [6.344, 9.048, 11.424], [1.164, 7.209, 6.298], [4.845, 2.131, 5.783], [5.746, 4.946, 5.548], [6.379, 3.646, 9.443], [6.604, 2.126, 11.55], [1.703, 10.051, 6.093], [1.057, 1.285, 10.184], [5.034, 9.791, 11.971], [7.65, 6.305, 11.347], [7.984, 6.589, 9.767], [5.318, 7.782, 7.421], [0.31, 5.913, 6.872], [3.46, 8.271, 5.746], [2.066, 4.104, 11.916], [8.858, 8.914, 8.572], [5.643, 9.071, 8.354], [2.894, 8.616, 10.603], [2.117, 8.838, 8.172], [7.311, 4.863, 5.083], [4.976, 3.59, 5.031], [1.847, 2.175, 7.375], [2.095, 8.552, 6.573], [9.21, 7.439, 9.113], [9.776, 8.553, 12.916], [7.959, 0.832, 9.713], [9.296, 1.217, 5.913], [6.935, 4.881, 11.626], [3.07, 3.875, 9.263], [4.357, 10.012, 8.672], [9.771, 6.56, 7.898], [9.133, 6.201, 12.055], [6.4, 3.652, 7.864], [5.002, 7.804, 5.821], [8.697, 2.614, 5.337], [10.289, 7.725, 10.297], [8.28, 0.032, 5.364], [10.421, 0.199, 9.775], [9.158, 1.616, 12.144], [3.333, 6.031, 10.644], [9.093, 0.027, 8.863], [7.901, 1.098, 11.31], [1.306, 7.046, 12.19], [6.719, 10.214, 5.768], [3.318, 1.574, 5.51], [5.481, 2.404, 7.293], [1.379, 1.401, 11.757], [9.294, 8.04, 14.462], [8.514, 4.124, 5.895], [2.416, 0.593, 9.639], [6.064, 8.851, 5.143], [6.149, 3.61, 11.019], [6.757, 7.539, 11.899], [1.253, 4.799, 7.605], [2.881, 7.3, 11.535], [5.957, 2.159, 20.841], [8.915, 5.76, 18.349], [7.421, 2.156, 22.234], [7.706, 7.973, 14.481], [5.75, 4.503, 16.311], [0.704, 5.659, 20.844], [0.704, 9.164, 20.841], [0.706, 2.162, 20.851], [8.679, 9.172, 20.643], [3.468, 7.413, 22.6], [3.073, 5.834, 15.336], [6.904, 1.624, 17.296], [1.886, 7.722, 18.626], [6.274, 3.905, 22.663], [3.431, 9.173, 20.644], [7.518, 3.414, 16.087], [4.177, 2.017, 16.698], [3.466, 3.911, 22.61], [4.844, 7.407, 21.134], [7.426, 5.656, 22.232], [2.626, 2.12, 14.227], [1.029, 7.412, 22.653], [8.682, 2.16, 20.652], [4.838, 0.409, 21.133], [3.299, 2.223, 18.525], [4.348, 6.591, 18.05], [5.193, 2.833, 14.009], [10.088, 0.412, 21.136], [4.588, 0.463, 18.851], [5.42, 0.267, 16.674], [0.112, 8.161, 17.333], [6.279, 7.407, 22.659], [2.535, 6.232, 17.397], [2.816, 9.509, 18.657], [7.426, 9.161, 22.23], [2.059, 7.403, 14.29], [7.056, 6.668, 18.456], [9.282, 2.365, 16.771], [2.176, 5.659, 22.23], [5.953, 9.158, 20.844], [2.175, 2.16, 22.238], [8.714, 3.911, 22.607], [1.059, 9.945, 17.288], [1.022, 0.409, 22.662], [9.978, 3.825, 18.87], [3.604, 7.356, 12.95], [2.015, 9.372, 14.229], [9.863, 0.719, 18.901], [8.713, 0.409, 22.608], [9.918, 7.346, 19.083], [7.501, 4.029, 18.311], [5.716, 5.179, 18.212], [6.271, 0.409, 22.659], [8.076, 2.59, 14.411], [3.464, 0.412, 22.606], [1.025, 3.913, 22.665], [10.091, 7.412, 21.131], [8.454, 2.108, 18.6], [2.219, 0.328, 15.51], [10.09, 3.909, 21.139], [1.748, 7.702, 16.204], [8.681, 5.662, 20.647], [8.718, 7.413, 22.6], [3.433, 5.657, 20.647], [2.175, 9.164, 22.228], [3.431, 2.164, 20.652], [4.838, 3.906, 21.138], [3.554, 9.816, 16.838], [5.955, 5.655, 20.848], [0.438, 3.577, 17.022], [4.683, 3.699, 19.049], [2.492, 4.129, 17.514], [6.935, 8.95, 15.36], [4.296, 0.257, 14.792], [8.792, 0.618, 14.393], [0.369, 5.769, 17.147], [0.682, 2.835, 13.175], [3.824, 3.764, 15.315], [4.421, 1.159, 12.983], [8.749, 7.466, 16.943], [8.814, 4.917, 16.214], [6.818, -0.025, 15.011], [0.549, 4.169, 15.048], [7.323, 7.807, 17.446], [-0.162, 6.765, 14.61], [1.996, 0.693, 19.2], [0.761, 0.726, 18.173], [10.159, 5.499, 15.557], [6.399, 8.873, 16.828], [9.776, 9.252, 15.441], [1.494, 1.868, 17.161], [0.342, 1.192, 14.593]]}, "run_times": ["melt and quench of 2 cells with the learned potential PET-MAD, 64 runs (164 atoms): 2,115 to 5,025 s each on 4 vCPUs (AMD EPYC, Intel Xeon).", "r²SCAN relaxation, 128 runs (164 atoms): 393 to 2,494 s each on 16 vCPUs (AMD EPYC, Intel Xeon).", "HSE06 single point, 4 runs (164 atoms): 397 to 763 s each on 16 vCPUs (AMD EPYC)."]}